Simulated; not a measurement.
{"formula": "Sr3PdPt6B2", "space_group": "R-3m", "property": "electric field gradients and quadrupole couplings", "method": {"name": "r²SCAN", "program": "our DFT code", "known_error": "These runs use's own PAW data, which differ from the ground state's."}, "notes": ["The gradients are for atoms at rest. Vzz is the tensor's principal value of largest size. A coupling is the size of eQVzz/h, for the isotope's tabulated quadrupole moment Q (Stone, IAEA, INDC(NDS)-0833, 2021). A site's number counts its element's sites in the structure's order.", "Spin–orbit coupling is left out, which can move the gradients at and beside Pt. In our tests it moved some heavy elements' by next to nothing, and Bi's in Bi₂Se₃ by over half.", "We haven't compared a gradient at Pt with measurement, so the known error doesn't cover it."], "caution": "Some of these results are doubtful; see the notes after them.", "structure": {"cell": {"a": 5.595, "c": 23.188}, "sites": [["Sr", "3a", 0, 0, 0], ["Sr", "6c", 0, 0, 0.1434], ["Pd", "3b", 0, 0, 0.5], ["Pt", "18h", 0.1655, 0.8345, 0.3979], ["B", "6c", 0, 0, 0.3313]], "relaxed_in": "r²SCAN", "starting_structure": "a calculated one from the Open Quantum Materials Database"}, "values": {"sites": {"Sr1": {"Vzz_1e21_V_per_m2": 11.0, "asymmetry": 0.0, "isotope": "87Sr", "quadrupole_coupling_size_MHz": 81.0, "highest_NQR_line_MHz": 13.5}, "Sr2": {"Vzz_1e21_V_per_m2": -1.05, "asymmetry": 0.0, "isotope": "87Sr", "quadrupole_coupling_size_MHz": 7.72, "highest_NQR_line_MHz": 1.29}, "Pd": {"Vzz_1e21_V_per_m2": -10.8, "asymmetry": 0.0, "isotope": "105Pd", "quadrupole_coupling_size_MHz": 172, "highest_NQR_line_MHz": 51.7}, "Pt": {"Vzz_1e21_V_per_m2": -20.3, "asymmetry": 0.61, "Vzz_axis": "at 32° to its shortest bond (to B)"}, "B": {"Vzz_1e21_V_per_m2": -0.22, "asymmetry": 0.0, "isotope": "11B", "quadrupole_coupling_size_MHz": 0.218, "highest_NQR_line_MHz": 0.109}}}, "ground_state": {"method": "r²SCAN", "program": "our DFT code", "energy_above_hull_meV_per_atom": 0, "magnetic_order": "none"}, "notes_on_the_results": {"notes": ["By Löwdin's projections in our DFT code, Pt's d orbitals hold 8.92 electrons, and dxy + dx²−y² − (dxz + dyz)/2 − dz² is +0.18, with z along the axis of Vzz. These counts move charge from anions to cations, so they compare only between sites with like neighbours, and to about 0.03 electron. A positive imbalance makes Vzz more positive, but uneven p orbitals, which aren't counted, often outweigh it.", "The gradient at Pd and Pt is what is left of large parts that cancel. In our repeats of gradients over 0.3 × 10²¹ V/m² that passed our other checks, our DFT code's and VASP's sizes differed by over a quarter at 3 of 36 sites of Pd.", "At Sr1, Sr2, Pd and B, a coarser mesh of k-points may change the gradient by up to a quarter, or by 0.04 × 10²¹ V/m² where it is small."]}, "run_times": {"this_property": ["Our DFT code, r²SCAN single point with electric field gradients (12 atoms, 1,323 k-points): 62 s on 4 vCPUs (Intel Xeon).", "Our DFT code, r²SCAN single point with electric field gradients on a coarser k-mesh as a check (12 atoms, 500 k-points): 58 s on 4 vCPUs (Intel Xeon).", "Our DFT code, r²SCAN single point (12 atoms, 500 k-points): 25 s on 4 vCPUs (AMD EPYC).", "Together these used 9.7 vCPU-minutes."]}}